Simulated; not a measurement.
{"formula": "Y2ZrO5", "space_group": "Pnma", "property": "Raman spectrum", "method": {"name": "harmonic modes at Γ, from force constants, Born charges and Raman tensors by perturbation theory in r²SCAN, with Placzek's formula for a powder's areas at 532 nm and 300 K, off resonance", "program": "The DFT code, with our own scripts for the modes, their symmetries and their areas", "known_error": "In our tests on 40 insulators, half of 110 measured Raman lines were met within 1.4%, and nine in ten within 7%; the line of largest area was the one that is measured strongest in 8 of 10 crystals (whose spectra we took from memory), and no efficiency was set against a measured one."}, "notes": ["Strongest means of largest area. Widths aren't calculated, and a narrow line may stand taller.", "Only a few kinds of bond are examined in naming a mode's motion, so it may also stretch others.", "The remaining notes are on the crystal's structure and ground state.", "The gap in r²SCAN is typically 20 to 30% too narrow, by our tests."], "caution": "Some of these results are doubtful; see the notes after them.", "structure": {"cell": {"a": 9.63, "b": 6.559, "c": 5.972}, "sites": [["Y", "8d", 0.1747, 0.0015, 0.0176], ["Zr", "4c", 0.0055, 0.25, 0.5611], ["O", "4c", 0.004, 0.25, 0.9421], ["O", "4c", 0.1843, 0.25, 0.3331], ["O", "4c", 0.2926, 0.25, 0.8117], ["O", "8d", 0.0949, 0.5283, 0.6538]], "relaxed_in": "r²SCAN", "starting_structure": "a calculated one from the Alexandria database"}, "values": {"lines_allowed_by_symmetry": 48, "strongest_line_cm-1": 408, "strongest_line_percent_of_area": 12, "strongest_line_efficiency_1e-9_per_cm_per_sr": 46, "total_efficiency_1e-9_per_cm_per_sr": 390, "lines": [{"frequency_cm-1": 76, "symmetry": "B1g", "area_percent_of_strongest": 1, "kinetic_energy_and_motion": "Y 92%"}, {"frequency_cm-1": 105, "symmetry": "B3g", "area_percent_of_strongest": 13, "kinetic_energy_and_motion": "Y 93%"}, {"frequency_cm-1": 116, "symmetry": "Ag", "area_percent_of_strongest": 30, "kinetic_energy_and_motion": "Y 88%"}, {"frequency_cm-1": 138, "symmetry": "B1g", "area_percent_of_strongest": 2, "kinetic_energy_and_motion": "Y 94%"}, {"frequency_cm-1": 158, "symmetry": "B2g", "area_percent_of_strongest": 1, "kinetic_energy_and_motion": "Zr 69%, Y 19%"}, {"frequency_cm-1": 163, "symmetry": "B3g", "area_percent_of_strongest": 5, "kinetic_energy_and_motion": "Y 77%"}, {"frequency_cm-1": 176, "symmetry": "Ag", "area_percent_of_strongest": 4, "kinetic_energy_and_motion": "Zr 87%"}, {"frequency_cm-1": 189, "symmetry": "B2g", "area_percent_of_strongest": 2, "kinetic_energy_and_motion": "Zr 86%"}, {"frequency_cm-1": 199, "symmetry": "Ag", "area_percent_of_strongest": 5, "kinetic_energy_and_motion": "Zr 77%, Y 18%"}, {"frequency_cm-1": 199, "symmetry": "B1g", "area_percent_of_strongest": "<1", "kinetic_energy_and_motion": "Y 99%"}, {"frequency_cm-1": 205, "symmetry": "B2g", "area_percent_of_strongest": "<1", "kinetic_energy_and_motion": "Y 71%, O 23%"}, {"frequency_cm-1": 206, "symmetry": "B3g", "area_percent_of_strongest": 41, "kinetic_energy_and_motion": "Y 79%"}, {"frequency_cm-1": 225, "symmetry": "Ag", "area_percent_of_strongest": 6, "kinetic_energy_and_motion": "Y 91%"}, {"frequency_cm-1": 243, "symmetry": "B1g", "area_percent_of_strongest": "<1", "kinetic_energy_and_motion": "O 85%"}, {"frequency_cm-1": 249, "symmetry": "B2g", "area_percent_of_strongest": "<1", "kinetic_energy_and_motion": "Y 87%"}, {"frequency_cm-1": 256, "symmetry": "Ag", "area_percent_of_strongest": 5, "kinetic_energy_and_motion": "Y 73%, Zr 22%"}, {"frequency_cm-1": 258, "symmetry": "B3g", "area_percent_of_strongest": "<1", "kinetic_energy_and_motion": "O 76%, Y 20%"}, {"frequency_cm-1": 278, "symmetry": "B1g", "area_percent_of_strongest": 2, "kinetic_energy_and_motion": "Zr 75%, O 25%"}, {"frequency_cm-1": 285, "symmetry": "B3g", "area_percent_of_strongest": 23, "kinetic_energy_and_motion": "O 63%, Y 21%, Zr 17%"}, {"frequency_cm-1": 291, "symmetry": "Ag", "area_percent_of_strongest": 30, "kinetic_energy_and_motion": "O 82%, Y 16%"}, {"frequency_cm-1": 292, "symmetry": "B2g", "area_percent_of_strongest": 21, "kinetic_energy_and_motion": "Y 53%, O 34%"}, {"frequency_cm-1": 304, "symmetry": "B2g", "area_percent_of_strongest": 18, "kinetic_energy_and_motion": "O 60%, Y 27%"}, {"frequency_cm-1": 324, "symmetry": "Ag", "area_percent_of_strongest": 32, "kinetic_energy_and_motion": "O 95%"}, {"frequency_cm-1": 336, "symmetry": "B2g", "area_percent_of_strongest": 3, "kinetic_energy_and_motion": "O 89%"}, {"frequency_cm-1": 340, "symmetry": "Ag", "area_percent_of_strongest": 40, "kinetic_energy_and_motion": "O 94%; stretches Zr–O"}, {"frequency_cm-1": 341, "symmetry": "B3g", "area_percent_of_strongest": 13, "kinetic_energy_and_motion": "O 70%, Zr 23%"}, {"frequency_cm-1": 343, "symmetry": "B1g", "area_percent_of_strongest": 42, "kinetic_energy_and_motion": "O 96%"}, {"frequency_cm-1": 360, "symmetry": "B2g", "area_percent_of_strongest": 34, "kinetic_energy_and_motion": "O 96%; stretches Zr–O"}, {"frequency_cm-1": 375, "symmetry": "B3g", "area_percent_of_strongest": 11, "kinetic_energy_and_motion": "O 80%, Zr 19%"}, {"frequency_cm-1": 397, "symmetry": "Ag", "area_percent_of_strongest": 68, "kinetic_energy_and_motion": "O 99%"}, {"frequency_cm-1": 400, "symmetry": "Ag", "area_percent_of_strongest": 43, "kinetic_energy_and_motion": "O 98%"}, {"frequency_cm-1": 408, "symmetry": "Ag", "area_percent_of_strongest": 100, "kinetic_energy_and_motion": "O 99%; stretches Zr–O"}, {"frequency_cm-1": 412, "symmetry": "B2g", "area_percent_of_strongest": 21, "kinetic_energy_and_motion": "O 92%; stretches Zr–O"}, {"frequency_cm-1": 415, "symmetry": "B1g", "area_percent_of_strongest": 21, "kinetic_energy_and_motion": "O 96%"}, {"frequency_cm-1": 469, "symmetry": "B3g", "area_percent_of_strongest": 4, "kinetic_energy_and_motion": "O 84%"}, {"frequency_cm-1": 471, "symmetry": "B2g", "area_percent_of_strongest": 3, "kinetic_energy_and_motion": "O 95%"}, {"frequency_cm-1": 486, "symmetry": "B1g", "area_percent_of_strongest": 8, "kinetic_energy_and_motion": "O 98%"}, {"frequency_cm-1": 515, "symmetry": "B3g", "area_percent_of_strongest": 3, "kinetic_energy_and_motion": "O 97%; stretches Zr–O"}, {"frequency_cm-1": 519, "symmetry": "B2g", "area_percent_of_strongest": 5, "kinetic_energy_and_motion": "O 96%; stretches Zr–O"}, {"frequency_cm-1": 521, "symmetry": "B1g", "area_percent_of_strongest": 40, "kinetic_energy_and_motion": "O 90%; stretches Zr–O"}, {"frequency_cm-1": 523, "symmetry": "Ag", "area_percent_of_strongest": 27, "kinetic_energy_and_motion": "O 100%"}, {"frequency_cm-1": 534, "symmetry": "B2g", "area_percent_of_strongest": "<1", "kinetic_energy_and_motion": "O 98%; stretches Zr–O"}, {"frequency_cm-1": 552, "symmetry": "Ag", "area_percent_of_strongest": 27, "kinetic_energy_and_motion": "O 99%; stretches Zr–O"}, {"frequency_cm-1": 571, "symmetry": "B3g", "area_percent_of_strongest": 21, "kinetic_energy_and_motion": "O 100%; stretches Zr–O"}, {"frequency_cm-1": 575, "symmetry": "B2g", "area_percent_of_strongest": "<1", "kinetic_energy_and_motion": "O 96%"}, {"frequency_cm-1": 598, "symmetry": "B1g", "area_percent_of_strongest": "<1", "kinetic_energy_and_motion": "O 95%; stretches Zr–O"}, {"frequency_cm-1": 637, "symmetry": "B2g", "area_percent_of_strongest": "<1", "kinetic_energy_and_motion": "O 96%; stretches Zr–O"}, {"frequency_cm-1": 645, "symmetry": "Ag", "area_percent_of_strongest": 74, "kinetic_energy_and_motion": "O 100%; stretches Zr–O"}], "optical_modes_by_where_symmetry_allows_them": {"Raman": "14Ag + 10B1g + 14B2g + 10B3g", "infrared": "13B1u + 9B2u + 13B3u", "neither Raman nor infrared": "10Au"}, "mean_electronic_permittivity": 4.67}, "ground_state": {"method": "r²SCAN", "program": "dft", "energy_above_hull_meV_per_atom": 30, "magnetic_order": "none"}, "notes_on_the_results": {"notes": ["The line at 645 cm⁻¹ is 74% as strong as the strongest, so the calculation's error could make them change places.", "In the vibration at 408 cm⁻¹, with the largest move of an atom taken as 0.1 Å, the first-order changes of length include −0.02 to +0.10 Å for Zr–O (2.09 to 2.28 Å long, and changing most at 2.20) and −0.06 to +0.03 Å for Y–O (2.31 to 2.49 Å long, and changing most at 2.49).", "For the three strongest lines, the sites with at least 15% of the kinetic energy are: O2 (69%) and O4 (23%) in the Ag line at 408 cm⁻¹; O4 (74%) in the Ag line at 645 cm⁻¹; O4 (31%), O1 (27%), O2 (21%) and O3 (20%) in the Ag line at 397 cm⁻¹. An element's sites are numbered in the structure's order.", "A separate calculation of its harmonic spectrum, by frozen waves, found no imaginary mode at its own wavevectors."]}, "run_times": {"this_property": ["r²SCAN DFPT Γ-point phonons, permittivity and Born charges with their ground state (32 atoms, 24 k-points, further k-points of its own for the field's response): 6 s on one H100 GPU.", "r²SCAN DFPT Raman tensors and χ⁽²⁾ with their ground state (32 atoms, 18 k-points, 48-point k-mesh for the density and further k-points of its own for the field's response): 90 s on 16 vCPUs (AMD EPYC).", "Together these used 24 vCPU-minutes and 6 s of an H100."]}}